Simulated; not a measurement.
{"material": "amorphous Sr₀.₈Si₀.₂O₁.₂ on monolayer MoS₂", "family": "amorphous insulators on monolayer channels", "design": {"channel": "MoS2", "host": "Sr", "guest": "Si", "share": 0.2, "nitrogen": 0}, "what": "one cell of amorphous Sr₀.₈Si₀.₂O₁.₂", "formula": "Sr36O54Si9", "method": "Quenched from the melt with the learned potential PET-MAD, which also gave the vibrations, and relaxed with its cell in r²SCAN (our DFT code). The gap with vibrations is from one snapshot, so its difference from the gap at rest is noisy. A gap is at Γ. It passes over one filled level for every 20 anions, and up to as many empty ones that are spread over fewer than ten atoms. Our DFT code is version 0.2.0, and VASP is version 6.6.1, in our patched build r10. PET-MAD gives forces in two ways, as the gradient of its energy and by a quicker direct prediction, which needn't agree with it. This cell was quenched with the gradient, and the glasses in the method's own check against measurements with the direct forces. The optical permittivity is from r²SCAN in VASP.", "check_against_measurements": {"summary": "This method failed its check, against 20 barriers for holes by photoemission on MoS₂ and WS₂ of one or more layers. A change of insulator was 1.31 eV off (root mean square), where 0.5 was allowed and predicting no change gives 1.28. The values were 1.0 eV off, and the worst, one each of TiO₂ and ZnO, 2.5 eV. Three changes of channel on silica were 0.95 eV off, against 0.57. Six conduction edges by internal photoemission were from 0.4 eV too low to 1.4 eV too high. These figures are from before hydrogen was tethered to the anions in the melt. The channel's gap, which the barrier for electrons subtracts, is unchecked, as are the density, the permittivity and the bonds.", "properties": {}}, "caveats": ["By our own rule, a cell is partly crystallised if its cations' strongest Bragg peak is over half a perfect crystal's. Glassy ones have 0.15 to 0.4 of it, and some lie between.", "The hybrid's gaps of these glasses can miss those of real films by about 2 eV either way. Silica's is 9.9 eV against a measured 8.9 (Afanas'ev and Stesmans, 2000)."], "quench_ps": 13.8, "partly_crystallised": false, "density_g_cm3": 3.986, "optical_permittivity_zz": 2.935, "gap_ev": {"r2scan": 3.098, "hse06": 4.065, "dielectric_dependent_pbe0": 5.571, "dielectric_dependent_pbe0_with_vibrations": 5.32}, "cations": {"Si": {"anions_around": 4.0, "median_bond_angstrom": 1.639}, "Sr": {"anions_around": 5.556, "median_bond_angstrom": 2.521}}, "largest_force_left_ev_angstrom": 0.019, "structure_from_learned_potential": {"lattice_angstrom": [[12.101, 0.0, 0.0], [0.0, 12.101, 0.0], [0.0, 0.0, 12.101]], "sites_fractional": [["O", 0.1959, 0.3294, 0.9586], ["Si", 0.4607, 0.8582, 0.7536], ["Sr", 0.015, 0.3619, 0.7626], ["O", 0.1495, 0.8254, 0.9138], ["O", 0.0811, 0.467, 0.1615], ["Sr", 0.7646, 0.9149, 0.7693], ["O", 0.7446, 0.3583, 0.9096], ["Si", 0.6053, 0.1842, 0.4683], ["Sr", 0.0296, 0.9899, 0.0913], ["O", 0.2209, 0.1603, 0.5189], ["Sr", 0.6941, 0.7052, 0.3062], ["O", 0.7608, 0.7358, 0.9182], ["Sr", 0.3554, 0.2633, 0.4226], ["O", 0.6887, 0.1097, 0.7937], ["O", 0.2149, 0.894, 0.1107], ["Sr", 0.1365, 0.5228, 0.978], ["O", 0.9809, 0.2789, 0.2845], ["O", 0.1009, 0.0982, 0.2525], ["Sr", 0.8473, 0.1633, 0.6067], ["O", 0.5505, 0.2934, 0.9944], ["Sr", 0.5327, 0.1032, 0.9174], ["Sr", 0.8938, 0.4392, 0.2062], ["O", 0.8411, 0.8284, 0.2537], ["O", 0.5983, 0.5057, 0.983], ["Sr", 0.8314, 0.9377, 0.4158], ["O", 0.3199, 0.9304, 0.3726], ["O", 0.1365, 0.874, 0.635], ["O", 0.7044, 0.3642, 0.1308], ["Sr", 0.8644, 0.6577, 0.544], ["Sr", 0.633, 0.3023, 0.739], ["Si", 0.4732, 0.5999, 0.3859], ["Sr", 0.3464, 0.765, 0.22], ["O", 0.4072, 0.5891, 0.5033], ["O", 0.489, 0.7351, 0.3726], ["O", 0.6566, 0.021, 0.0678], ["O", 0.4903, 0.1342, 0.5166], ["O", 0.54, 0.9989, 0.2514], ["Sr", 0.7798, 0.5475, 0.8375], ["O", 0.7205, 0.5483, 0.6463], ["O", 0.6866, 0.0822, 0.4307], ["O", 0.5877, 0.817, 0.1236], ["Sr", 0.8169, 0.1581, 0.9324], ["Si", 0.2108, 0.2073, 0.9034], ["O", 0.9593, 0.1075, 0.4186], ["Sr", 0.001, 0.715, 0.2846], ["Sr", 0.1513, 0.28, 0.1518], ["Si", 0.9767, 0.1444, 0.2903], ["O", 0.2238, 0.409, 0.4688], ["Sr", 0.0707, 0.2935, 0.4771], ["Sr", 0.7488, 0.4316, 0.4846], ["O", 0.4108, 0.5537, 0.2751], ["Sr", 0.5129, 0.9375, 0.4408], ["O", 0.9913, 0.8182, 0.4806], ["O", 0.4076, 0.8088, 0.6396], ["Sr", 0.3012, 0.9632, 0.9321], ["Sr", 0.217, 0.5128, 0.3034], ["O", 0.1941, 0.6998, 0.3309], ["O", 0.0324, 0.7716, 0.0853], ["O", 0.9339, 0.9726, 0.6292], ["O", 0.1704, 0.2057, 0.7757], ["Sr", 0.3261, 0.0545, 0.2165], ["Sr", 0.7919, 0.8644, 0.0703], ["O", 0.92, 0.3527, 0.5861], ["Sr", 0.9586, 0.743, 0.8894], ["O", 0.7148, 0.7885, 0.4912], ["Si", 0.557, 0.9486, 0.1284], ["O", 0.594, 0.541, 0.3927], ["Sr", 0.2797, 0.7691, 0.4877], ["Si", 0.0042, 0.8571, 0.6101], ["Sr", 0.0449, 0.0408, 0.7927], ["Si", 0.161, 0.7869, 0.0458], ["Sr", 0.5668, 0.7097, 0.9497], ["Sr", 0.2428, 0.7205, 0.7715], ["O", 0.3409, 0.172, 0.904], ["O", 0.5895, 0.8199, 0.7582], ["O", 0.6744, 0.2605, 0.5547], ["Sr", 0.3496, 0.1495, 0.6757], ["Sr", 0.5074, 0.3845, 0.2158], ["O", 0.2685, 0.5316, 0.8041], ["O", 0.4401, 0.3273, 0.7196], ["Sr", 0.6894, 0.1476, 0.2296], ["O", 0.9286, 0.1922, 0.7855], ["O", 0.4013, 0.7958, 0.8593], ["O", 0.9038, 0.9653, 0.9274], ["O", 0.4342, 0.9886, 0.7706], ["Si", 0.6526, 0.3824, 0.0056], ["Sr", 0.3244, 0.4603, 0.6284], ["O", 0.9465, 0.7675, 0.6926], ["O", 0.2397, 0.681, 0.0589], ["O", 0.9744, 0.5406, 0.8668], ["Sr", 0.3907, 0.3888, 0.8978], ["O", 0.8594, 0.5697, 0.3532], ["O", 0.3343, 0.2678, 0.228], ["Sr", 0.582, 0.6845, 0.5946], ["Sr", 0.1448, 0.0047, 0.4468], ["O", 0.4432, 0.9755, 0.0623], ["O", 0.8857, 0.0955, 0.2034], ["O", 0.1437, 0.114, 0.9772], ["O", 0.5774, 0.2616, 0.3592]]}, "structure_after_r2scan": {"lattice_angstrom": [[12.33, 0.356, -0.272], [0.356, 11.952, -0.116], [-0.272, -0.116, 12.09]], "sites_fractional": [["O", 0.1648, 0.3256, 0.9547], ["Si", 0.4578, 0.8691, 0.7395], ["Sr", 0.0216, 0.361, 0.7672], ["O", 0.1426, 0.8244, 0.9132], ["O", 0.0711, 0.4758, 0.1757], ["Sr", 0.7467, 0.9205, 0.7777], ["O", 0.7135, 0.351, 0.9012], ["Si", 0.6133, 0.1885, 0.4701], ["Sr", 0.0316, 0.9828, 0.0887], ["O", 0.2216, 0.1641, 0.5067], ["Sr", 0.7002, 0.705, 0.3125], ["O", 0.7601, 0.7445, 0.9178], ["Sr", 0.3587, 0.2573, 0.4206], ["O", 0.6725, 0.103, 0.8154], ["O", 0.2189, 0.8877, 0.1069], ["Sr", 0.1183, 0.5257, 0.9918], ["O", 0.9675, 0.2781, 0.276], ["O", 0.0965, 0.098, 0.2482], ["Sr", 0.8677, 0.1691, 0.594], ["O", 0.5271, 0.3235, 0.0038], ["Sr", 0.5203, 0.1118, 0.9327], ["Sr", 0.8819, 0.4457, 0.2051], ["O", 0.847, 0.8181, 0.2579], ["O", 0.6142, 0.5261, 0.9949], ["Sr", 0.8402, 0.9322, 0.4209], ["O", 0.3254, 0.9377, 0.3603], ["O", 0.1556, 0.8785, 0.6184], ["O", 0.7034, 0.3531, 0.126], ["Sr", 0.8806, 0.6563, 0.5521], ["Sr", 0.6117, 0.2758, 0.7328], ["Si", 0.4846, 0.6009, 0.3929], ["Sr", 0.35, 0.7629, 0.2221], ["O", 0.421, 0.5935, 0.5092], ["O", 0.4931, 0.7371, 0.377], ["O", 0.6486, 0.0216, 0.0745], ["O", 0.5069, 0.1451, 0.5282], ["O", 0.53, 0.0113, 0.2473], ["Sr", 0.7705, 0.5417, 0.8453], ["O", 0.741, 0.5639, 0.6494], ["O", 0.6937, 0.0831, 0.4297], ["O", 0.6046, 0.8167, 0.138], ["Sr", 0.8136, 0.1652, 0.9349], ["Si", 0.1981, 0.1972, 0.9135], ["O", 0.9607, 0.1065, 0.4119], ["Sr", 0.0098, 0.702, 0.2861], ["Sr", 0.1368, 0.28, 0.153], ["Si", 0.9722, 0.142, 0.2838], ["O", 0.2327, 0.4133, 0.465], ["Sr", 0.0772, 0.3069, 0.4618], ["Sr", 0.7599, 0.4361, 0.4936], ["O", 0.4211, 0.5511, 0.2825], ["Sr", 0.5179, 0.9445, 0.4384], ["O", 0.0006, 0.8058, 0.4776], ["O", 0.4409, 0.86, 0.6057], ["Sr", 0.2986, 0.9511, 0.9238], ["Sr", 0.2319, 0.5124, 0.2996], ["O", 0.2057, 0.705, 0.3297], ["O", 0.0429, 0.761, 0.0821], ["O", 0.944, 0.9621, 0.627], ["O", 0.1685, 0.1792, 0.7825], ["Sr", 0.3227, 0.0536, 0.2021], ["Sr", 0.7942, 0.8696, 0.078], ["O", 0.9375, 0.3523, 0.5818], ["Sr", 0.9512, 0.7438, 0.8865], ["O", 0.7265, 0.7941, 0.4977], ["Si", 0.5576, 0.9468, 0.1321], ["O", 0.6073, 0.5462, 0.4052], ["Sr", 0.3005, 0.7777, 0.4871], ["Si", 0.0269, 0.8513, 0.6036], ["Sr", 0.0343, 0.0319, 0.8004], ["Si", 0.1659, 0.7802, 0.0422], ["Sr", 0.5686, 0.725, 0.9512], ["Sr", 0.208, 0.7112, 0.7639], ["O", 0.3278, 0.1719, 0.9355], ["O", 0.5824, 0.8212, 0.7691], ["O", 0.6863, 0.2646, 0.5554], ["Sr", 0.3368, 0.1418, 0.6714], ["Sr", 0.4979, 0.3758, 0.2095], ["O", 0.2357, 0.5173, 0.7929], ["O", 0.4202, 0.3163, 0.726], ["Sr", 0.6925, 0.1487, 0.2318], ["O", 0.9207, 0.1948, 0.7865], ["O", 0.3809, 0.7892, 0.8087], ["O", 0.8988, 0.9623, 0.9277], ["O", 0.43, 0.9961, 0.7857], ["Si", 0.6408, 0.3907, 0.0067], ["Sr", 0.3283, 0.4678, 0.6256], ["O", 0.0035, 0.7542, 0.6923], ["O", 0.2482, 0.6709, 0.0512], ["O", 0.9605, 0.5361, 0.8769], ["Sr", 0.3568, 0.3832, 0.8971], ["O", 0.8618, 0.5664, 0.3622], ["O", 0.3213, 0.2771, 0.2267], ["Sr", 0.5969, 0.6961, 0.5936], ["Sr", 0.1508, 0.0041, 0.435], ["O", 0.4467, 0.9532, 0.053], ["O", 0.8841, 0.0879, 0.1959], ["O", 0.1352, 0.108, 0.9857], ["O", 0.5734, 0.2623, 0.3606]]}, "run_times": ["r²SCAN and HSE06 on the channel in our DFT code, 2 runs (3 to 12 atoms): 8 to 30 s each on 16 vCPUs (AMD EPYC, Intel Xeon).", "melt and quench of the film with PET-MAD, 16 runs (122 atoms): 2,081 to 2,317 s each on 4 vCPUs (AMD EPYC).", "relaxation of the sheet on the film with PET-MAD and D3, 16 runs (158 atoms): 270 to 605 s each on 4 vCPUs (AMD EPYC, Intel Xeon).", "r²SCAN+rVV10 relaxation of the stack in our DFT code, 16 runs (158 atoms): 66 to 121 s each on 16 vCPUs (AMD EPYC, Intel Xeon).", "melt, quench and vibrations of the glass with PET-MAD, on its energy's gradient, 6 runs (99 atoms): 2,998 to 3,094 s each on 4 vCPUs (AMD EPYC).", "r²SCAN relaxation of the glass in our DFT code, 6 runs (99 atoms): 210 to 465 s each on 16 vCPUs (AMD EPYC, Intel Xeon).", "levels of the glass in our DFT code, once with HSE06 and twice with dielectric-dependent PBE0, 6 runs (99 atoms): 215 to 635 s each on 16 vCPUs (AMD EPYC, Intel Xeon)."]}